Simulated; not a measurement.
{"formula": "Sr5Cr5O14", "space_group": "R-3m", "property": "phonon spectrum", "method": {"name": "harmonic phonons by finite displacements in r²SCAN+U", "program": "Our DFT code for the forces and phonopy 4.13 for the interpolation, with our own scripts for the force constants and sums", "known_error": "In our tests of r²SCAN, 11 of 136 crystals with a measured structure had an imaginary mode, and in 7 crystals whose lowest mode was at 20i to 73i cm⁻¹, VASP's lay within 9 cm⁻¹ of it."}, "notes": ["The force constants are from frozen waves at 4 distinct wavevectors, on a superlattice that is at least 11 Å across.", "The electrons are smeared by 0.15 eV, which weakens any anomaly that comes from the Fermi surface.", "The zone's boundary is listed only where a wave doubles the cell.", "The forces are those of its calculated ferrimagnetic order at 0 K.", "r²SCAN can invent an imaginary mode in a magnetic metal: in our test it gave a stable ferromagnet (hcp Co) a large one, in two programs.", "The k-points can move a metal's low modes far: in our tests a denser mesh raised one by half in one metal, and made a large imaginary one real in another.", "The dispersion's lines are in the reciprocal axes of the conventional cell, and run from Γ up to the wave that doubles the primitive cell. A point with * is interpolated, which is least sure for the lowest branches, and can make a real mode imaginary.", "A negative frequency is an imaginary one.", "Wavevectors q are in the reciprocal axes of the conventional cell.", "The remaining notes are on the crystal's structure and ground state.", "r²SCAN+U can choose the wrong magnetic order, or give one to a crystal that really has none."], "caution": "Some of these results are doubtful; see the notes after them.", "values": {"has_imaginary_modes": true, "most_imaginary_frequency_cm-1": -109, "most_imaginary_at": "Γ", "highest_frequency_cm-1": 861, "optical_frequencies_at_gamma_cm-1": [-109, -109, -33, 89, 89, 93, 93, 109, 109, 122, 127, 127, 131, 132, 132, 140, 140, 141, 149, 167, 167, 171, 171, 174, 180, 198, 203, 203, 205, 225, 245, 267, 267, 286, 286, 307, 325, 325, 328, 328, 343, 343, 344, 344, 349, 363, 363, 369, 371, 371, 379, 391, 391, 445, 450, 568, 568, 574, 574, 597, 623, 714, 714, 715, 715, 739, 801, 841, 861], "frequencies_at_zone_boundary_cm-1": {"q = (0, 0, 3/2)": [-108, -108, -32, 42, 42, 63, 63, 93, 101, 101, 103, 118, 118, 125, 125, 131, 134, 134, 135, 135, 141, 144, 156, 158, 158, 180, 184, 184, 184, 196, 196, 207, 225, 263, 276, 276, 278, 278, 311, 323, 323, 334, 334, 338, 338, 343, 343, 345, 365, 365, 366, 370, 371, 371, 391, 391, 449, 456, 568, 568, 573, 573, 602, 618, 714, 714, 715, 715, 730, 815, 841, 853], "q = (1/2, 0, 1/2)": [-79, -46, -41, 87, 95, 97, 102, 106, 109, 115, 118, 122, 124, 126, 130, 132, 134, 136, 140, 142, 172, 172, 186, 187, 199, 203, 209, 216, 217, 222, 229, 232, 236, 237, 256, 260, 279, 281, 297, 306, 307, 313, 315, 318, 323, 335, 342, 344, 357, 360, 366, 369, 387, 399, 399, 433, 439, 468, 552, 563, 578, 580, 596, 616, 629, 641, 706, 707, 804, 825, 834, 843], "q = (0, 1/2, 1)": [-75, -52, -40, 89, 96, 98, 102, 106, 107, 115, 119, 121, 126, 128, 131, 133, 135, 137, 145, 152, 152, 156, 180, 186, 200, 203, 217, 219, 222, 224, 229, 233, 235, 237, 254, 263, 279, 280, 293, 297, 309, 312, 316, 325, 329, 329, 333, 355, 358, 360, 364, 364, 383, 400, 411, 430, 438, 467, 557, 563, 564, 580, 602, 615, 633, 639, 705, 707, 807, 824, 830, 846]}, "dispersion_cm-1": {"(ζ, 0, 0)": {"ζ = 0": [-109, -109, -33, 0, 0, 0, 89, 89, 93, 93, 109, 109, 122, 127, 127, 131, 132, 132, 140, 140, 141, 149, 167, 167, 171, 171, 174, 180, 198, 203, 203, 205, 225, 245, 267, 267, 286, 286, 307, 325, 325, 328, 328, 343, 343, 344, 344, 349, 363, 363, 369, 371, 371, 379, 391, 391, 445, 450, 568, 568, 574, 574, 597, 623, 714, 714, 715, 715, 739, 801, 841, 861], "ζ = 3/4*": [-101, -62, 62, 64, 72, 82, 85, 97, 101, 107, 113, 117, 124, 128, 128, 135, 138, 141, 143, 147, 152, 156, 161, 164, 166, 183, 187, 194, 206, 209, 215, 216, 240, 244, 258, 274, 275, 278, 303, 311, 317, 322, 327, 330, 340, 341, 345, 349, 352, 355, 367, 368, 381, 394, 398, 416, 447, 457, 565, 568, 573, 578, 604, 620, 655, 665, 710, 711, 778, 826, 835, 850], "ζ = 3/2": [-75, -52, -40, 89, 96, 98, 102, 106, 107, 115, 119, 121, 126, 128, 131, 133, 135, 137, 145, 152, 152, 156, 180, 186, 200, 203, 217, 219, 222, 224, 229, 233, 235, 237, 254, 263, 279, 280, 293, 297, 309, 312, 316, 325, 329, 329, 333, 355, 358, 360, 364, 364, 383, 400, 411, 430, 438, 467, 557, 563, 564, 580, 602, 615, 633, 639, 705, 707, 807, 824, 830, 846]}, "(ζ, ζ, 0)": {"ζ = 0": [-109, -109, -33, 0, 0, 0, 89, 89, 93, 93, 109, 109, 122, 127, 127, 131, 132, 132, 140, 140, 141, 149, 167, 167, 171, 171, 174, 180, 198, 203, 203, 205, 225, 245, 267, 267, 286, 286, 307, 325, 325, 328, 328, 343, 343, 344, 344, 349, 363, 363, 369, 371, 371, 379, 391, 391, 445, 450, 568, 568, 574, 574, 597, 623, 714, 714, 715, 715, 739, 801, 841, 861], "ζ = 1/3*": [-93, -50, -45, 97, 102, 102, 107, 108, 112, 114, 120, 120, 124, 131, 132, 137, 144, 147, 159, 167, 169, 171, 191, 192, 198, 199, 203, 208, 210, 217, 219, 230, 239, 242, 256, 263, 272, 277, 296, 299, 313, 318, 322, 322, 326, 330, 344, 345, 355, 364, 365, 373, 376, 376, 419, 437, 456, 456, 559, 560, 571, 593, 597, 599, 624, 625, 708, 708, 826, 827, 828, 831], "ζ = 1/2": [-75, -52, -40, 89, 96, 98, 102, 106, 107, 115, 119, 121, 126, 128, 131, 133, 135, 137, 145, 152, 152, 156, 180, 186, 200, 203, 217, 219, 222, 224, 229, 233, 235, 237, 254, 263, 279, 280, 293, 297, 309, 312, 316, 325, 329, 329, 333, 355, 358, 360, 364, 364, 383, 400, 411, 430, 438, 467, 557, 563, 564, 580, 602, 615, 633, 639, 705, 707, 807, 824, 830, 846]}, "(0, 0, ζ)": {"ζ = 0": [-109, -109, -33, 0, 0, 0, 89, 89, 93, 93, 109, 109, 122, 127, 127, 131, 132, 132, 140, 140, 141, 149, 167, 167, 171, 171, 174, 180, 198, 203, 203, 205, 225, 245, 267, 267, 286, 286, 307, 325, 325, 328, 328, 343, 343, 344, 344, 349, 363, 363, 369, 371, 371, 379, 391, 391, 445, 450, 568, 568, 574, 574, 597, 623, 714, 714, 715, 715, 739, 801, 841, 861], "ζ = 3/4*": [-109, -109, -33, 25, 25, 53, 76, 76, 98, 98, 113, 113, 119, 126, 126, 131, 133, 133, 138, 138, 141, 147, 160, 160, 168, 179, 179, 180, 187, 200, 200, 206, 225, 256, 270, 270, 284, 284, 308, 323, 323, 331, 331, 341, 341, 343, 343, 348, 364, 364, 368, 371, 371, 375, 391, 391, 448, 452, 568, 568, 573, 573, 599, 621, 714, 714, 715, 715, 734, 808, 841, 857], "ζ = 3/2": [-108, -108, -32, 42, 42, 63, 63, 93, 101, 101, 103, 118, 118, 125, 125, 131, 134, 134, 135, 135, 141, 144, 156, 158, 158, 180, 184, 184, 184, 196, 196, 207, 225, 263, 276, 276, 278, 278, 311, 323, 323, 334, 334, 338, 338, 343, 343, 345, 365, 365, 366, 370, 371, 371, 391, 391, 449, 456, 568, 568, 573, 573, 602, 618, 714, 714, 715, 715, 730, 815, 841, 853]}}, "density_of_states": {"bin_width_cm-1": 50, "percent_of_modes": [1, 5, 18, 10, 10, 7, 12, 9, 4, 2, 0, 6, 4, 1, 3, 1, 4, 0], "percent_imaginary": 3.2}, "mean_frequency_cm-1": null, "zero_point_energy_meV_per_atom": null, "vibrational_entropy_J_per_K_mol_atoms": null, "isochoric_heat_capacity_J_per_K_mol_atoms": null}, "structure": {"cell": {"a": 5.503, "c": 34.543}, "sites": [["Sr", "3a", 0, 0, 0], ["Sr", "6c", 0, 0, 0.1929], ["Sr", "6c", 0, 0, 0.4098], ["Cr", "3b", 0, 0, 0.5], ["Cr", "6c", 0, 0, 0.1015], ["Cr", "6c", 0, 0, 0.2901], ["O", "6c", 0, 0, 0.3389], ["O", "18h", 0.1643, 0.8357, 0.9369], ["O", "18h", 0.1663, 0.8337, 0.133]], "relaxed_in": "r²SCAN+U (U = 1 eV on Cr)", "starting_structure": "a calculated one from the Materials Cloud three-dimensional crystals database, as copied in the data set Massive Atomic Diversity"}, "ground_state": {"method": "r²SCAN+U", "program": "our DFT code", "energy_above_hull_meV_per_atom": 19, "magnetic_order": "ferrimagnetic", "kind_of_order_is_decided_in_this_method": false}, "notes_on_the_results": {"notes": ["The imaginary modes weren't calculated again with more k-points, although too few can make one where the bands are steep.", "There are imaginary modes at 4 of the 4 wavevectors that were calculated. The lowest calculated mode is 109i cm⁻¹ at Γ. It has 66% of its kinetic energy on O and 33% on Sr, and moves the atoms mostly perpendicular to c. O moves furthest. So the crystal, as calculated, would distort at 0 K, unless zero-point motion prevents it. Heat can make such a structure stable, which harmonic phonons can't show.", "The sums over the modes don't count as values, since they need every mode to be real. With every imaginary mode, which is 3.2% of all, taken as a real one of the same size, the sums over the zone give a mean frequency of 316 cm⁻¹, a zero-point energy of 58.7 meV per atom, and at 298 K an entropy of 23.2 and a heat capacity of 20.0 J/(K·mol of atoms). The lowest gap in the spectrum runs from 468 to 552 cm⁻¹.", "It's calculated as a metal, without LO–TO splitting, so if the real crystal has a gap, the top of each band of modes may be too low.", "The remaining notes are on the crystal's structure and ground state.", "The ground state's Fermi level lies about 0.1 eV below a gap of about 1.8 eV, with 1 hole between them for every 24 atoms. A functional without exact exchange, or a high symmetry, can spread out a carrier that the real crystal traps.", "The crystal comes out as a metal with its U, which suits insulators: a U favours moments, and an order of charges or orbitals that would open a gap can be missed."]}, "run_times": {"this_property": ["Our DFT code, r²SCAN+U single point, 80 runs (spin-polarised): from 33 s (24 atoms, 200 k-points) to 7.2 min (48 atoms, 100 k-points) on 16 vCPUs (AMD EPYC), summing to 5.1 h.", "phonopy, phonon spectrum and thermal properties from given force constants (24 atoms): 3 s on 4 vCPUs (Intel Xeon).", "phonopy, phonon density of states from given force constants (24 atoms): 2 s on 4 vCPUs (Intel Xeon).", "phonopy, phonon dispersion from given force constants (24 atoms): 1 s on 4 vCPUs (Intel Xeon).", "Together these used 82 vCPU-hours."]}}